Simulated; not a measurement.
{"formula": "ZrPd12In3", "space_group": "P4/mmm", "property": "optical response and colour of a metal", "method": {"name": "r²SCAN", "program": "dft", "known_error": "In our tests on 21 metals, its reflectance near 633 nm missed the measured one by 4 percentage points in the median, but by 19 to 28 in copper, TiN and AuAl₂, and in an earlier test by 38 in VN."}, "notes": ["The spectrum is that of independent particles, without local fields or spin–orbit coupling. The free electrons' damping isn't calculated, but taken as 0.1 eV. The transitions between bands are smeared by 0.1 eV, and their lifetimes, which would smooth peaks and dips, are left out.", "A reflectance is a flat surface's at normal incidence, and the colour is that of its mirror reflection in daylight. They and ε are means over polarisations. The film is free-standing and has that mean ε, and the sunlight is AM1.5G. The sphere is far smaller than the wavelength, and a value for a range is a mean over photon energy.", "The lowest plasmon is taken as the first energy at which ε₁ rises through zero with an ε₂ under 2, or under 5 if that zero is sharp."], "structure": {"cell": {"a": 3.996, "c": 16.032}, "sites": [["Zr", "1a", 0, 0, 0], ["Pd", "1c", 0.5, 0.5, 0], ["Pd", "1d", 0.5, 0.5, 0.5], ["Pd", "2h", 0.5, 0.5, 0.2479], ["Pd", "4i", 0, 0.5, 0.1229], ["Pd", "4i", 0, 0.5, 0.3747], ["In", "1b", 0, 0, 0.5], ["In", "2g", 0, 0, 0.2518]], "relaxed_in": "r²SCAN", "starting_structure": "a calculated one from the Alexandria database"}, "values": {"unscreened_plasma_energy_of_free_electrons_eV": 3.64, "least_unscreened_plasma_energy_over_polarisations_eV": 2.35, "polarisation_of_plasmon_and_onset": "across c", "lowest_plasmon_eV": null, "interband_onset_eV": null, "reflectance_percent": {"450 nm": 56, "550 nm": 67, "633 nm": 65, "650 nm": 64}, "permittivity_at_633_nm": {"ε1": -4.0, "ε2": 38}, "interband_ε2": {"0.5 eV": 66, "0.75 eV": 41, "1 eV": 26, "1.25 eV": 22, "1.5 eV": 29, "2 eV": 36, "3 eV": 13, "5 eV": 6.2}, "plasmonic_quality_−ε1/ε2_at_633_nm": 0.11, "colour_CIELAB": {"L*": 85, "a*": -3, "b*": 8, "C*": 9}, "sunlight_absorbed_by_an_opaque_piece_percent": 39, "daylight_through_a_10_nm_film_percent": 16, "width_of_hyperbolic_range_eV": 0.0, "absorption_of_a_small_sphere_in_water_um2_per_um3": {"400 to 700 nm": 14, "700 to 1350 nm": 4.3}, "mean_interband_ε2_from_800_to_2500_nm": 34}, "ground_state": {"method": "r²SCAN", "program": "dft", "energy_above_hull_meV_per_atom": 17, "magnetic_order": "none"}, "notes_on_the_results": {"notes": ["The free electrons' plasma energy is 3.64 eV (4.1 across c and 2.3 along c). The plasmon is given for light polarised across c, where the crystal conducts best. That polarisation's ε₁ first rises through zero at 1.00 eV, but with an ε₂ of 26 that is too damped to count as a plasmon. That polarisation has no plasmon up to 24 eV.", "Up to 8 eV, the mean ε₂ of the transitions between bands has a local peak of 40 at 1.8 eV. For light polarised across c, the ε₂ of the transitions between bands is already over 1 at 0.3 eV, the lowest energy that is looked at, so no onset is given.", "The absorption of a small sphere of it in water has no strong, clear peak between 0.5 and 5 eV, but rises to 84 μm² per μm³ by 5 eV. The sphere's plasmon needs ε₁ near −3.5 and a small ε₂.", "From 1.01 eV to 1.13 eV, ε₁ is negative for one polarisation and positive for another, and that is the widest of several such stretches. But to count as hyperbolic it has to be larger in size than ε₂ in both, and no such range is 0.05 eV wide. Within that stretch it comes nearest at 1.09 eV, where ε is 3.1 + 25i across c and −3.5 + 23i along c."]}, "run_times": {"this_property": ["r²SCAN single point with independent-particle optics (16 atoms, 256 k-points, 128-point k-mesh for the optics, 277 bands, k·p interpolation between the k-points): 8.0 min on 4 vCPUs (Intel Xeon)."]}}